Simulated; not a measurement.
{"material": "amorphous SnO₂", "defect": "interstitial F", "method": "These results are calculated by density functional theory, in the hybrid HSE06 unless a key names another functional. The film is modelled by 6 periodic cells, with no surface, which were chosen from 8 for a low energy and a wide gap. First the learned potential PET-MAD-S 1.6 quenched them from the melt at about 60 K/ps, with springs to keep hot anions from pairing. r²SCAN then aged each by keeping whichever of over 100 local disturbances lowered it, and r²SCAN+rVV10 relaxed it to zero stress. Plain r²SCAN then relaxed its atoms once more. Each site is a random hollow of a cell. The film only relaxes about the defect, and isn't melted or annealed with it, so an impurity that was there during growth may be bonded otherwise. The search can move the defect by a bond or more, and to another place at each charge. Our plane-wave PAW DFT code relaxed each charge at fixed volume and spin, first in r²SCAN (500 eV) from distorted starts and from the neighbouring charges' structures, and then in HSE06 (450 eV) from the best of those, at the k-point (¼, ¼, ¼), with Γ too for the band edges. Spin–orbit coupling and zero-point motion are left out. Charged cells have Kumagai and Oba's correction, and vertical levels that of Gake et al., both in our own code, with the film's dielectric constants from perturbation theory in r²SCAN, at Γ in one to three of its cells.", "known_error": "In our tests, mostly on vacancies, H and main-group guests in oxides and nitrides, a site's thermodynamic level in HSE06 moved by 0.05 eV in VASP at the same structures (root mean square), by 0.2 in a cell four times as large, and by 0.2 with 60% more starts, which moved a mean of six sites by 0.1. Most hardly moved, and a few by 1 eV or more. Those starts moved HSE06's vertical levels by 0.4 eV, and formation energies in both HSE06 and r²SCAN by 0.2, apart from two sites in Si₃N₄. Where we compared them, HSE06's gaps of such cells lay from about 1.5 eV under measured ones (SiO₂ and AlN) to about 1 over (Nb₂O₅), so whether a level near an edge is in a real film's gap isn't settled.", "check_against_measurements": "In HSE06, eleven vertical levels in amorphous oxides were 0.9 eV from measured absorption, photoemission and detrapping energies (root mean square), which misses our bar of 0.6, though an absorption also has the attraction that these leave out. The error in a change was 1.2 eV, against 2.1 for predicting none. HSE06's thermodynamic levels in two silicate glasses failed against redox potentials in melts: under 80% of pairs were in order, and changes were worse than predicting none. A melt compensates each charge and these cells don't, and the errors follow the defect's charge, by about 1 eV for each unit.", "definitions": "A level is the Fermi level at which two relaxed charges are equal in energy, whatever barrier lies between them. A vertical level keeps the atoms of its first charge, and has no attraction between electron and hole. Each method's edges are its own highest filled and lowest empty levels of the same cell with nothing added. They can be tail states, and they and the film's own traps can lie on the miscoordinated atoms that a fast quench leaves. U is the level at which a charge gains an electron less that at which it loses one. It is given only at sites where every carrier is on or beside the defect, so its mean needn't be the difference of the mean levels. A carrier counts as spread if under about half of it lies in a sphere of 15 atoms' volume. So small a cell can't hold a shallow, hydrogen-like state. A state with no unpaired electron is spin-restricted. Each method has its own state of each charge, which is the lowest that it found, except that one with a spread carrier has to be 0.7 eV lower to count, and one with a carrier trapped elsewhere 0.5 eV. Charges that weren't tried can be lower, as the film itself can trap further carriers. A bond is any contact within 0.45 Å of the covalent radii's sum that no third atom bridges at over 80°. Formation energies have the Fermi level at the method's own valence edge, and exchange atoms with F₂ molecules. They leave out what the glass itself gained, where undoing the defect shows a gain. An atom's spin or share is that in its Voronoi cell.", "charges_tried": ["0", "−1"], "site": "6 of 6", "place_angstrom": [2.5, 2.52, 5.79], "the_host_cells_atoms_by_number_of_bonds_in_r2scan": {"O": {"2": 8, "3": 61, "4": 1}, "Sn": {"5": 7, "6": 28}}, "structure_before_relaxing_made_from_the_r2scan_host": {"lattice_angstrom": [[11.036, -0.02, -0.331], [-0.02, 10.767, -0.171], [-0.331, -0.171, 11.378]], "positions_angstrom": {"O1": [4.85, 9.28, 6.89], "O2": [3.89, 9.91, 4.09], "O3": [2.71, 6.24, 3.47], "O4": [9.47, 9.41, 8.02], "O5": [6.16, 4.84, 8.57], "O6": [8.44, 7.43, 4.58], "O7": [1.76, 2.31, 2.91], "O8": [10.11, 1.2, 3.82], "O9": [5.57, 9.32, 1.49], "O10": [2.18, 9.19, 8.8], "O11": [1.41, 1.11, 9.73], "O12": [7.77, 2.54, 9.96], "O13": [6.33, 2.31, 7.04], "O14": [0.44, 9.58, 10.88], "O15": [3.7, 8.34, 10.75], "O16": [6.9, 0.8, 0.77], "O17": [3.95, 3.95, 4.07], "O18": [7.13, 0.04, 8.0], "O19": [1.82, 6.3, 9.83], "O20": [2.27, 10.71, 1.93], "O21": [5.94, 9.47, 9.78], "O22": [2.13, 7.87, 5.91], "O23": [10.85, 1.7, 0.72], "O24": [-0.2, 7.07, 3.4], "O25": [8.54, 2.58, 1.86], "O26": [10.04, 9.32, 5.06], "O27": [0.37, 2.41, 6.87], "O28": [5.15, 2.22, 10.38], "O29": [0.41, 4.64, 2.21], "O30": [4.96, 6.5, 1.28], "O31": [3.71, 0.07, 11.08], "O32": [8.27, 8.08, 1.56], "O33": [3.18, 2.52, 0.39], "O34": [0.71, 10.38, 7.2], "O35": [2.19, 5.55, 7.22], "O36": [7.56, 7.76, 10.46], "O37": [3.95, 7.14, 8.32], "O38": [6.51, 0.27, 5.11], "O39": [2.63, 3.28, 8.81], "O40": [7.45, 5.03, 0.3], "O41": [5.82, 8.35, 4.37], "O42": [4.09, 4.14, 6.58], "O43": [0.75, 4.85, 5.16], "O44": [4.21, 1.64, 5.51], "O45": [4.13, 0.46, 8.41], "O46": [6.8, 5.04, 5.98], "O47": [0.28, 3.77, 10.74], "O48": [0.1, 4.55, 8.33], "O49": [8.9, 5.67, 9.53], "O50": [8.75, 3.62, 7.44], "O51": [8.96, 1.18, 6.1], "O52": [8.42, 10.25, 10.65], "O53": [2.62, 5.11, 1.09], "O54": [7.68, 7.57, 7.45], "O55": [9.31, 3.83, 4.5], "O56": [1.39, 0.34, 4.61], "O57": [9.99, 1.33, 8.86], "O58": [6.19, 5.39, 3.31], "O59": [2.34, 7.82, 1.09], "O60": [9.43, 5.92, 6.42], "O61": [4.3, 4.95, 10.26], "O62": [8.78, 5.51, 2.22], "O63": [4.53, 6.48, 5.41], "O64": [-0.05, 7.38, 8.27], "O65": [10.6, 9.62, 1.99], "O66": [6.87, 2.84, 3.99], "O67": [7.91, 10.31, 2.98], "O68": [4.86, 1.07, 2.82], "O69": [10.82, 6.63, 0.1], "O70": [5.52, 3.57, 1.5], "Sn71": [4.28, 5.11, 2.45], "Sn72": [-0.12, 5.76, 9.91], "Sn73": [5.42, 0.49, 6.83], "Sn74": [8.78, 6.56, 0.27], "Sn75": [3.81, 5.01, 8.33], "Sn76": [3.31, 1.68, 9.77], "Sn77": [8.8, 1.57, 0.14], "Sn78": [7.35, 4.09, 2.28], "Sn79": [3.29, 6.45, 11.25], "Sn80": [0.55, 2.72, 8.95], "Sn81": [5.83, 10.04, 3.29], "Sn82": [1.43, 3.25, 1.09], "Sn83": [8.2, 1.77, 7.95], "Sn84": [-0.12, 0.58, 5.96], "Sn85": [6.14, 3.91, 10.3], "Sn86": [9.55, 7.96, 6.49], "Sn87": [3.93, 8.38, 5.34], "Sn88": [5.52, 3.35, 5.45], "Sn89": [7.88, 5.45, 7.72], "Sn90": [11.24, 10.25, 8.74], "Sn91": [9.36, 8.68, 3.19], "Sn92": [6.6, 6.61, 4.8], "Sn93": [8.15, 1.3, 4.24], "Sn94": [7.17, 9.48, 0.36], "Sn95": [10.37, 4.1, 6.19], "Sn96": [4.18, 9.2, 8.94], "Sn97": [2.78, 5.3, 5.3], "Sn98": [0.42, 0.61, 2.7], "Sn99": [1.91, 7.44, 7.88], "Sn100": [3.13, 1.02, 3.88], "Sn101": [5.05, 1.63, 0.93], "Sn102": [2.59, 9.67, 0.28], "Sn103": [7.71, 9.14, 8.89], "Sn104": [1.22, 6.54, 2.03], "Sn105": [10.31, 5.11, 3.42], "F106": [2.5, 2.52, 5.79]}}, "gap_in_hse06_ev": 2.37, "gap_in_r2scan_ev": 1.29, "levels": [{"charges": "0/−1", "above_valence_edge_in_hse06_ev": 0.98, "below_conduction_edge_in_hse06_ev": 1.39, "above_valence_edge_in_r2scan_ev": 0.23, "notes_on_hse06": ["Here a carrier lies mainly on the film's atoms beyond the defect's first neighbours at charge 0, in a trap that the film has anyway or that the defect made."]}], "states_in_hse06": [{"charge": "0", "unpaired_electrons": 1, "carriers": "some trapped elsewhere in the film", "lowest_of_the_charges_tried_at_fermi_levels": "below 0.98 eV", "formation_energy_in_hse06_ev": -0.62, "formation_energy_in_r2scan_ev": -1.02, "bonds_of_the_added_F": "Sn at 2.12, Sn at 2.16 Å", "atoms_with_most_spin": [{"atom": "O20", "spin": 0.87, "from_the_added_atom_angstrom": 4.5, "bonds": "Sn at 2.07, Sn at 2.17 Å"}], "other_minima": [{"uncorrected_energy_over_this_in_hse06_ev": 0.07, "unpaired_electrons": 1}, {"uncorrected_energy_over_this_in_hse06_ev": 0.6, "unpaired_electrons": 1, "carriers": "on or beside the defect"}], "unpaired_electrons_tried_in_either_method": [1], "starts": {"HSE06": 3, "r²SCAN": 14}, "largest_force_ev_per_angstrom": 0.028, "relaxed_positions_of_atoms_that_moved_over_0.15_angstrom": {"O2": [3.85, 10.03, 4.23], "O3": [2.68, 6.03, 3.46], "O7": [1.89, 2.02, 2.62], "O17": [4.18, 3.91, 4.05], "O20": [2.18, 10.44, 1.82], "O22": [2.11, 8.15, 6.03], "O43": [0.64, 5.09, 5.23], "O44": [4.37, 1.68, 5.66], "O68": [4.69, 1.09, 2.85], "Sn97": [2.76, 5.01, 5.25], "Sn100": [3.11, 1.28, 4.18], "Sn102": [2.54, 9.55, -0.02], "F106": [2.14, 2.99, 5.07]}}, {"charge": "−1", "unpaired_electrons": 0, "lowest_of_the_charges_tried_at_fermi_levels": "above 0.98 eV", "formation_energy_in_hse06_ev": 0.36, "formation_energy_in_r2scan_ev": -0.78, "correction_included_in_hse06_ev": 0.05, "bonds_of_the_added_F": "Sn at 2.07, Sn at 2.25 Å", "other_minima": [{"uncorrected_energy_over_this_in_hse06_ev": 0.22, "unpaired_electrons": 0}], "unpaired_electrons_tried_in_either_method": [0], "starts": {"HSE06": 3, "r²SCAN": 9}, "largest_force_ev_per_angstrom": 0.008, "relaxed_positions_of_atoms_that_moved_over_0.15_angstrom": {"O2": [3.87, 10.04, 4.24], "O3": [2.67, 6.01, 3.48], "O17": [4.19, 3.91, 4.05], "O22": [2.11, 8.07, 5.95], "O43": [0.63, 5.09, 5.23], "O44": [4.38, 1.67, 5.62], "Sn97": [2.77, 4.98, 5.27], "Sn100": [3.1, 1.28, 4.11], "F106": [2.18, 3.0, 5.21]}}]}